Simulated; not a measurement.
{"formula": "Ga2TeSeS", "space_group": "Cc", "property": "electric field gradients and quadrupole couplings", "method": {"name": "r²SCAN+rVV10", "program": "dft", "known_error": "In our tests on 74 crystals, 83 quadrupole couplings of various elements lay typically 10% from the measured ones, and within 25% four times in five, though small ones can be far off."}, "notes": ["The gradients are for atoms at rest. Vzz is the tensor's principal value of largest size. A coupling is the size of eQVzz/h, for the isotope's tabulated quadrupole moment Q (Stone, IAEA, INDC(NDS)-0833, 2021). A site's number counts its element's sites in the structure's order.", "Spin–orbit coupling is left out, which can move the gradients at and beside Te. In our tests it moved some heavy elements' by next to nothing, and Bi's in Bi₂Se₃ by over half.", "The remaining notes are on the crystal's structure and ground state.", "The gap in r²SCAN+rVV10 is typically 20 to 30% too narrow, by our tests."], "structure": {"cell": {"a": 11.679, "b": 7.116, "c": 7.424, "beta": 120.84}, "sites": [["Ga", "4a", 0, 0.0506, 0], ["Ga", "4a", 0.1727, 0.393, 0.5125], ["Te", "4a", 0.0193, 0.4083, 0.106], ["Se", "4a", 0.2068, 0.1002, 0.6764], ["S", "4a", 0.3682, 0.4356, 0.133]], "relaxed_in": "r²SCAN+rVV10", "starting_structure": "a calculated one from the Open Quantum Materials Database"}, "values": {"sites": {"Ga1": {"Vzz_1e21_V_per_m2": -5.46, "asymmetry": 0.2, "Vzz_axis": "towards a neighbouring Se", "isotope": "69Ga", "quadrupole_coupling_size_MHz": 22.6, "highest_NQR_line_MHz": 11.4}, "Ga2": {"Vzz_1e21_V_per_m2": -4.67, "asymmetry": 0.55, "Vzz_axis": "towards a neighbouring Se", "isotope": "69Ga", "quadrupole_coupling_size_MHz": 19.3, "highest_NQR_line_MHz": 10.1}, "Te": {"Vzz_1e21_V_per_m2": -25.6, "asymmetry": 0.31}, "Se": {"Vzz_1e21_V_per_m2": -33.5, "asymmetry": 0.43}, "S": {"Vzz_1e21_V_per_m2": -10.7, "asymmetry": 0.17, "isotope": "33S", "quadrupole_coupling_size_MHz": 18.0, "highest_NQR_line_MHz": 9.04}}}, "ground_state": {"method": "r²SCAN+rVV10", "program": "dft", "energy_above_hull_meV_per_atom": 45, "magnetic_order": "none"}, "notes_on_the_results": {"notes": ["By Löwdin's projections, Ga1's p orbital along the axis of Vzz holds 0.60 electrons, and the two across it 0.55 each on average; Ga2's p orbital along the axis of Vzz holds 0.62 electrons, and the two across it 0.60 each on average. These counts move charge from anions to cations, so they compare only between sites with like neighbours, and to about 0.03 electron. In our tests an imbalance of under 0.2 electron followed the gradient poorly."]}, "run_times": {"this_property": ["r²SCAN+rVV10 single point with electric field gradients (10 atoms, 144 k-points): 30 s on 4 vCPUs (AMD EPYC).", "r²SCAN+rVV10 single point (10 atoms, 144 k-points): 48 s on 4 vCPUs (AMD EPYC).", "Together these used 5.2 vCPU-minutes."]}}